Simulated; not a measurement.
{"formula": "Ca2MgAg3Ga4", "space_group": "P-4m2", "property": "electric field gradients and quadrupole couplings", "method": {"name": "r²SCAN", "program": "dft", "known_error": "In our tests on 74 crystals, 83 quadrupole couplings of various elements lay typically 10% from the measured ones, and within 25% four times in five, though small ones can be far off."}, "notes": ["The gradients are for atoms at rest. Vzz is the tensor's principal value of largest size. A coupling is the size of eQVzz/h, for the isotope's tabulated quadrupole moment Q (Stone, IAEA, INDC(NDS)-0833, 2021). A site's number counts its element's sites in the structure's order."], "caution": "Some of these results are doubtful; see the notes after them.", "values": {"sites": {"Ca": {"Vzz_1e21_V_per_m2": 1.61, "asymmetry": 0.26, "isotope": "43Ca", "quadrupole_coupling_size_MHz": 1.59, "highest_NQR_line_MHz": 0.337}, "Mg": {"Vzz_1e21_V_per_m2": -0.59, "asymmetry": 0.0, "isotope": "25Mg", "quadrupole_coupling_size_MHz": 2.85, "highest_NQR_line_MHz": 0.855}, "Ag1": {"Vzz_1e21_V_per_m2": -3.97, "asymmetry": 0.0}, "Ag2": {"Vzz_1e21_V_per_m2": -4.8, "asymmetry": 0.09}, "Ga1": {"Vzz_1e21_V_per_m2": -2.96, "asymmetry": 0.0, "Vzz_axis": "along c", "isotope": "69Ga", "quadrupole_coupling_size_MHz": 12.2, "highest_NQR_line_MHz": 6.12}, "Ga2": {"Vzz_1e21_V_per_m2": -3.1, "asymmetry": 0.0, "Vzz_axis": "along c", "isotope": "69Ga", "quadrupole_coupling_size_MHz": 12.8, "highest_NQR_line_MHz": 6.4}, "Ga3": {"Vzz_1e21_V_per_m2": -4.1, "asymmetry": 0.44, "Vzz_axis": "along c (towards a neighbouring Ag)", "isotope": "69Ga", "quadrupole_coupling_size_MHz": 17.0, "highest_NQR_line_MHz": 8.75}}}, "structure": {"cell": {"a": 4.197, "c": 11.82}, "sites": [["Ca", "2g", 0, 0.5, 0.2567], ["Mg", "1a", 0, 0, 0], ["Ag", "1b", 0.5, 0.5, 0], ["Ag", "2g", 0, 0.5, 0.6369], ["Ga", "1c", 0.5, 0.5, 0.5], ["Ga", "1d", 0, 0, 0.5], ["Ga", "2g", 0, 0.5, 0.8521]], "relaxed_in": "r²SCAN", "starting_structure": "a calculated one from the Alexandria database"}, "ground_state": {"method": "r²SCAN", "program": "dft", "energy_above_hull_meV_per_atom": 113, "magnetic_order": "none"}, "notes_on_the_results": {"notes": ["By Löwdin's projections, Ga1's p orbital along the axis of Vzz holds 0.92 electrons, and the two across it 0.73 each on average; Ga2's p orbital along the axis of Vzz holds 0.92 electrons, and the two across it 0.72 each on average; Ga3's p orbital along the axis of Vzz holds 1.03 electrons, and the two across it 0.94 each on average. These counts move charge from anions to cations, so they compare only between sites with like neighbours, and to about 0.03 electron. In our tests such counts followed large changes of a gradient, but not always those of about 10%.", "At Ca, Mg, Ag1 and Ag2, a coarser mesh of k-points may change the gradient by up to a quarter, or by 0.04 × 10²¹ V/m² where it is small."]}, "run_times": {"this_property": ["r²SCAN single point with electric field gradients, 2 runs (10 atoms): 14 s (968 k-points) and 30 s (1,960 k-points) on 16 vCPUs (AMD EPYC).", "r²SCAN single point (10 atoms, 432 k-points): 32 s on 4 vCPUs (Intel Xeon).", "Together these used 14 vCPU-minutes."]}}